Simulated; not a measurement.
{"formula": "FeNi3Ga2", "space_group": "P-3m1", "property": "orbital make-up of the electronic states", "method": {"name": "r²SCAN, with Löwdin's projections of the states", "program": "our DFT code", "known_error": "In our tests on 61 crystals, our DFT code and VASP agreed within 0.05 eV on a centre and 1 point on a share nine times in ten, but another choice of orbitals often changes a share by 10 to 60% of itself, and typically moves a centre by 0.1 eV, or by 0.3 for an early metal's d and 0.7 for a metal's p."}, "notes": ["Our DFT code projects the states on free atoms' orbitals, made orthogonal by Löwdin's method, and our own script averages over energy, so counts and shares are approximate.", "A shell's centre is the mean energy of the middle 80% of its filled states, over all its element's atoms, and its marks are the means around their 10% and 90% points. Its count includes its share of the bonds, so a formally empty shell has one too.", "Energies are from the Fermi level, and states are counted down to −12 eV, or −17 for Ga 4s and Ga 4p. A shell may have gaps between its marks, so its centre is a mean and needn't be a level. Weight in a distant band can pull a mark far out, and the centre too.", "Densities of states are of both spins, and are converged to about 5%, except beside narrow peaks and in dips. Those at the Fermi level are averaged over about 0.1 eV, so beside a steep edge they take in its tail.", "The rest of the states lies in shells that aren't named, such as most elements' outer s, or in no orbital, as between the atoms. Most metals' empty p shells aren't projected on, so their neighbours' counts and shares take in part of that weight.", "The remaining notes are on the crystal's structure and ground state.", "r²SCAN puts the magnetic metals Cr, Fe and Co too low in energy beside many of their compounds, so one that has been made can seem unstable, most of all where that element is among its competing phases.", "r²SCAN can give a metal moments that are too large, or that the real one lacks, and can choose the wrong order."], "structure": {"cell": {"a": 4.036, "c": 4.986}, "sites": [["Fe", "1a", 0, 0, 0], ["Ni", "1b", 0, 0, 0.5], ["Ni", "2d", "1/3", "2/3", 0.1707], ["Ga", "2d", "1/3", "2/3", 0.6784]], "relaxed_in": "r²SCAN", "starting_structure": "a calculated one from the Alexandria database"}, "values": {"filled_shells": {"Fe 3d": {"electrons_per_atom": 6.6, "centre_eV": -3.48, "lower_mark_eV": -5.2, "upper_mark_eV": -1.2}, "Ni 3d": {"electrons_per_atom": 8.9, "centre_eV": -2.22, "lower_mark_eV": -4.0, "upper_mark_eV": -0.9}, "Ga 4s": {"electrons_per_atom": 1.2, "centre_eV": -7.74, "lower_mark_eV": -10.4, "upper_mark_eV": -3.7}, "Ga 4p": {"electrons_per_atom": 2.6, "centre_eV": -4.39, "lower_mark_eV": -8.3, "upper_mark_eV": -1.4}}, "states_at_the_fermi_level_per_eV_per_atom": 0.6, "mean_states_per_eV_per_atom_in_ranges_from_the_fermi_level": {"−1.5 to 0 eV": 0.81, "−0.3 to 0 eV": 0.64, "0 to 0.3 eV": 0.45, "0 to 1.5 eV": 0.58}, "shares_at_the_fermi_level_percent": {"Ni 3d": 52, "Fe 3d": 26, "Ga 4p": 13, "Ga 4s": 3, "the rest": 6}, "states_at_the_fermi_level_per_eV_per_atom_of_its_element": {"Fe 3d": 0.92, "Ni 3d": 0.63, "Ga 4s": 0.053, "Ga 4p": 0.24}}, "ground_state": {"method": "r²SCAN", "program": "our DFT code", "energy_above_hull_meV_per_atom": 25, "magnetic_order": "antiferromagnetic"}, "notes_on_the_results": {"notes": ["Within 1.5 eV of the Fermi level the density of states, per eV and atom and averaged over about 0.1 eV, is highest (2.05) at the lower end of that range. Within 1.5 eV of the Fermi level it is lowest (0.38) at +0.25 eV."]}, "run_times": {"this_property": ["Our DFT code, r²SCAN single point with density of states (12 atoms, 400 k-points, 2,527-point k-mesh for the density of states, spin-polarised): 57 s on 16 vCPUs (AMD EPYC)."]}}